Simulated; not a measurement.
{"formula": "CuInS2", "space_group": "P-4m2", "property": "surface energy and band edges", "of": {"face": "(0 0 1)", "termination": "half a plane of Cu, with S at 1.22 Å beneath it as cut"}, "method": {"name": "r²SCAN on a slab, with HSE06 for the band edges that are marked so", "program": "dft", "known_error": "In our tests on ten faces, ionisation energies were on average 0.4 eV off in HSE06 and 0.8 in r²SCAN, and up to 1.1 and 1.7 too low (MgO), and seven faces' affinities 0.3 and 0.4 eV off on average, and up to 0.9 and 1.2; the surface energy is untested."}, "notes": ["The cut leaves half of one plane on each side, and a face that ends in a whole plane can have very different values.", "The cut breaks 12.9 Cu–S (2.31 Å) bonds per nm², for the two new faces together.", "The slab is bare and stoichiometric. A learned potential (PET-OMat) chose its cut and starting positions, from which r²SCAN relaxed it, with its middle held. A reconstruction may have been missed.", "The remaining notes are on the crystal's structure and ground state.", "r²SCAN puts Cu's and Ag's filled d levels too high, so such a compound's gap is typically 0.6 to 1.1 eV too narrow, and can close."], "caution": "Some of these results are doubtful; see the notes after them.", "values": {"surface_energy_J_per_m2": 0.33, "ionisation_energy_eV": 4.94, "electron_affinity_eV": 4.61, "ionisation_energy_hse06_eV": 5.51, "electron_affinity_hse06_eV": 4.39, "gap_at_face_eV": 0.32, "tensile_surface_stress_averaged_over_directions_N_per_m": -0.1, "outer_atoms_move_out_from_slab_middle_A": {"Cu": -1.06}}, "measured": ["Measured on CuInS2 (chalcopyrite, I-42d): electron affinity 4.04 eV.", "Measured on CuInS2 (I-42d): ionisation energy 5.05 eV."], "structure": {"cell": {"a": 3.932, "c": 5.489}, "sites": [["Cu", "1a", 0, 0, 0], ["In", "1c", 0.5, 0.5, 0.5], ["S", "2g", 0, 0.5, 0.222]], "relaxed_in": "r²SCAN", "starting_structure": "a calculated one from the Open Quantum Materials Database", "slab": {"atoms": 32, "thickness_A": 22.0, "surface_cell": {"a": 5.56, "b": 5.56, "gamma": 90.0}}}, "ground_state": {"method": "r²SCAN", "program": "dft", "energy_above_hull_meV_per_atom": 0, "magnetic_order": "none"}, "notes_on_the_results": {"notes": ["Relaxing moves Cu atoms by up to 1.1 Å, so the values are of a face that has rearranged, and may no longer end as it was cut."]}, "run_times": {"this_property": ["The learned potential PET-OMat, first guess at the structure, which DFT may not use (4 atoms): 8 s on 4 vCPUs (AMD EPYC).", "The learned potential PET-OMat, screening and relaxations of candidate slabs, 2 runs (at most 128 atoms): 45 s (1 face) and 2.4 min (12 faces) on 16 vCPUs.", "r²SCAN relaxation in a fixed cell, 4 runs (cell with vacuum): from 35 s (32 atoms, 16 k-points, 2 steps) to 4.1 min (40 atoms, 12 k-points, 5 steps) on 16 vCPUs, summing to 7.3 min.", "r²SCAN single point, 5 runs: from 10 s (8 atoms, 252 k-points) to 82 s (24 atoms, 36 k-points, cell with vacuum) on 4 vCPUs (AMD EPYC), summing to 2.7 min.", "r²SCAN single point, 3 runs (cell with vacuum): from 27 s (32 atoms, 36 k-points) to 60 s (40 atoms, 24 k-points) on 16 vCPUs (AMD EPYC), summing to 2.0 min.", "r²SCAN single point with band energies, 2 runs (cell with vacuum): 68 s (32 atoms, 36 k-points, bands at 17 k-points) and 2.0 min (40 atoms, 24 k-points, bands at 22 k-points) on 16 vCPUs (AMD EPYC).", "r²SCAN single point with band energies, 2 runs (4 atoms, bands at 1 k-point): 3 s (245 k-points) and 3 s (216 k-points) on 4 vCPUs (AMD EPYC).", "HSE06 single point with band energies (4 atoms, 245 k-points, bands at 2 k-points): 23 s on 16 vCPUs (AMD EPYC).", "HSE06 single point, 2 runs (9 k-points, cell with vacuum): 3.5 min (24 atoms) and 13 min (28 atoms) on 16 vCPUs (Intel Xeon).", "Together these used 8.9 vCPU-hours.", "These runs were for 2 cuts of its faces together."]}}